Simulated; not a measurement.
{"material": "amorphous Ga₀.₆Ta₀.₄O₁.₉ on Si", "family": "amorphous insulators on silicon, germanium and other cubic channels", "design": {"channel": "Si", "host": "Ga", "guest": "Ta", "share": 0.4, "nitrogen": 0}, "what": "one cell of amorphous Ga₀.₆Ta₀.₄O₁.₉", "formula": "Ga23Ta15O72", "method": "Quenched from the melt with the learned potential PET-MAD, which also gave the vibrations, and relaxed with its cell in r²SCAN (our DFT code). The gap with vibrations is from one snapshot, so its difference from the gap at rest is noisy. A gap is at Γ. It passes over one filled level for every 20 anions, and up to as many empty ones that are spread over fewer than ten atoms. The optical permittivity is from r²SCAN in VASP.", "check_against_measurements": {"summary": "This method failed its check, against internal photoemission from one group on 12 channels and photoemission from seven groups on silicon. Between channels, a change in the insulator's conduction edge over the channel's valence edge was 0.68 eV off (root mean square), where 0.5 was allowed and predicting no change gives 0.70. A change of insulator was 0.69 eV off for electrons, against 0.64, and 0.87 for holes, against 0.92. Without silica, both were about twice as far off as predicting no change. Against internal photoemission, the conduction edges of insulators other than silica lay 0.5 eV too low on silicon, on average, and 0.5 eV too high on germanium. Barriers for holes were 0.7 eV too high on average, and Al₂O₃'s and HfO₂'s on silicon 0.9 to 2.3 eV too high. Nine of the alloy channels weren't compared, SiGe among them. The channel's gap, which the barrier for electrons subtracts, is unchecked, as are the density, the permittivity and the bonds.", "properties": {}}, "caveats": ["By our own rule, a cell is partly crystallised if its cations' strongest Bragg peak is over half a perfect crystal's. Glassy ones have 0.15 to 0.4 of it, and some lie between.", "The hybrid's gaps of these glasses can miss those of real films by about 2 eV either way. Silica's is 9.9 eV against a measured 8.9 (Afanas'ev and Stesmans, 2000)."], "quench_ps": 13.8, "partly_crystallised": false, "density_g_cm3": 5.939, "optical_permittivity_zz": 3.5, "gap_ev": {"r2scan": 3.777, "hse06": 4.889, "dielectric_dependent_pbe0": 5.99, "dielectric_dependent_pbe0_with_vibrations": 5.991}, "cations": {"Ga": {"anions_around": 4.261, "median_bond_angstrom": 1.87}, "Ta": {"anions_around": 5.667, "median_bond_angstrom": 1.971}}, "largest_force_left_ev_angstrom": 0.044, "structure_from_learned_potential": {"lattice_angstrom": [[11.554, 0.0, 0.0], [0.0, 11.554, 0.0], [0.0, 0.0, 11.554]], "sites_fractional": [["O", 0.6617, 0.6673, 0.6983], ["O", 0.9112, 0.9373, 0.4663], ["O", 0.8903, 0.1779, 0.3436], ["O", 0.0921, 0.8647, 0.6799], ["O", 0.8883, 0.7587, 0.3027], ["Ga", 0.1341, 0.6935, 0.7098], ["O", 0.0739, 0.7862, 0.4583], ["O", 0.6488, 0.8896, 0.8392], ["O", 0.6681, 0.4228, 0.6492], ["Ta", 0.3039, 0.0775, 0.4772], ["O", 0.8307, 0.4919, 0.4824], ["Ga", 0.0102, 0.1974, 0.7141], ["O", 0.8225, 0.9155, 0.0277], ["O", 0.3846, 0.296, 0.7061], ["Ga", 0.244, 0.2302, 0.7453], ["O", 0.3971, 0.0071, 0.3481], ["Ga", 0.4755, 0.1768, 0.6737], ["Ta", 0.7247, 0.3757, 0.1888], ["Ga", 0.1828, 0.3301, 0.5114], ["Ga", 0.9139, 0.9019, 0.1541], ["Ga", 0.1929, 0.4582, 0.9112], ["O", 0.0036, 0.0736, 0.6193], ["O", 0.1204, 0.0569, 0.4056], ["Ga", 0.1432, 0.9684, 0.7936], ["O", 0.2723, 0.2287, 0.4306], ["O", 0.0445, 0.3468, 0.4371], ["O", 0.4856, 0.0889, 0.8066], ["O", 0.4283, 0.8129, 0.2085], ["O", 0.1175, 0.1254, 0.816], ["O", 0.3021, 0.3475, 0.1323], ["O", 0.2114, 0.5694, 0.7968], ["Ga", 0.7561, 0.1039, 0.2791], ["O", 0.1227, 0.304, 0.6604], ["O", 0.16, 0.609, 0.2188], ["O", 0.0176, 0.5867, 0.398], ["O", 0.2409, 0.9236, 0.5168], ["Ta", 0.8892, 0.3359, 0.4194], ["Ta", 0.6827, 0.8254, 0.6873], ["Ta", 0.7883, 0.8445, 0.4043], ["O", 0.6709, 0.288, 0.8458], ["O", 0.2254, 0.3048, 0.8925], ["O", 0.2584, 0.1086, 0.6318], ["O", 0.6254, 0.8299, 0.3592], ["O", 0.4554, 0.2675, 0.9932], ["O", 0.6948, 0.1034, 0.9629], ["Ta", 0.0549, 0.709, 0.2999], ["O", 0.4929, 0.9494, 0.9778], ["Ga", 0.922, 0.6193, 0.5213], ["O", 0.5659, 0.3949, 0.1553], ["O", 0.6351, 0.177, 0.6297], ["O", 0.5172, 0.8729, 0.6754], ["O", 0.4315, 0.7439, 0.8631], ["O", 0.897, 0.3945, 0.2377], ["Ta", 0.0582, 0.953, 0.5307], ["Ga", 0.2425, 0.7762, 0.4652], ["O", 0.4607, 0.0816, 0.5448], ["Ta", 0.4232, 0.4332, 0.0843], ["Ga", 0.8056, 0.2267, 0.9317], ["Ga", 0.0797, 0.0797, 0.0198], ["O", 0.2938, 0.9306, 0.808], ["O", 0.6298, 0.0689, 0.3669], ["O", 0.8746, 0.2408, 0.7826], ["Ga", 0.5969, 0.5296, 0.7431], ["Ta", 0.2998, 0.7035, 0.1906], ["O", 0.3529, 0.5021, 0.9483], ["Ta", 0.4491, 0.903, 0.826], ["O", 0.7027, 0.928, 0.5518], ["O", 0.8129, 0.9572, 0.2658], ["O", 0.9638, 0.198, 0.0043], ["Ta", 0.5201, 0.9257, 0.2783], ["Ga", 0.1018, 0.792, 0.998], ["O", 0.2773, 0.4573, 0.5097], ["O", 0.8305, 0.6311, 0.9042], ["Ga", 0.7406, 0.2807, 0.6927], ["O", 0.8391, 0.2751, 0.5574], ["O", 0.2596, 0.687, 0.6064], ["O", 0.0193, 0.0238, 0.1646], ["Ga", 0.6721, 0.4638, 0.4908], ["Ga", 0.3649, 0.611, 0.8276], ["Ta", 0.7013, 0.6196, 0.9962], ["Ga", 0.2999, 0.2282, 0.0161], ["Ga", 0.6193, 0.0611, 0.522], ["Ga", 0.562, 0.1866, 0.9079], ["O", 0.3996, 0.5705, 0.1696], ["O", 0.8015, 0.7251, 0.5146], ["O", 0.7083, 0.3679, 0.3583], ["O", 0.0735, 0.4445, 0.0165], ["Ga", 0.9147, 0.7115, 0.7966], ["O", 0.8218, 0.3554, 0.0351], ["O", 0.0776, 0.2528, 0.1987], ["Ta", 0.3819, 0.5698, 0.5335], ["O", 0.2308, 0.0993, 0.0516], ["O", 0.0602, 0.7207, 0.8621], ["O", 0.7338, 0.5428, 0.1327], ["O", 0.6483, 0.7631, 0.0377], ["Ga", 0.0379, 0.1246, 0.2875], ["O", 0.2475, 0.7474, 0.0467], ["O", 0.7243, 0.2147, 0.1741], ["O", 0.4433, 0.556, 0.6971], ["O", 0.0154, 0.7771, 0.1325], ["Ta", 0.9848, 0.3389, 0.1006], ["O", 0.5938, 0.5357, 0.9043], ["O", 0.9865, 0.6325, 0.6676], ["Ta", 0.6628, 0.9368, 0.0018], ["O", 0.3575, 0.6776, 0.4099], ["O", 0.2057, 0.8015, 0.2959], ["O", 0.8384, 0.8323, 0.7377], ["O", 0.0757, 0.9389, 0.9402], ["O", 0.6088, 0.9844, 0.1575], ["O", 0.5283, 0.523, 0.4784]]}, "structure_after_r2scan": {"lattice_angstrom": [[11.518, 0.079, 0.228], [0.079, 11.656, 0.05], [0.228, 0.05, 11.397]], "sites_fractional": [["O", 0.6681, 0.6596, 0.7285], ["O", 0.9185, 0.9342, 0.4581], ["O", 0.8922, 0.1802, 0.3446], ["O", 0.0963, 0.8679, 0.6786], ["O", 0.8868, 0.7471, 0.3166], ["Ga", 0.1313, 0.6987, 0.7081], ["O", 0.0778, 0.7849, 0.4623], ["O", 0.6521, 0.8995, 0.8289], ["O", 0.662, 0.4215, 0.653], ["Ta", 0.3063, 0.0781, 0.4775], ["O", 0.828, 0.4952, 0.4809], ["Ga", 0.0035, 0.1944, 0.7109], ["O", 0.8275, 0.9147, 0.0216], ["O", 0.3742, 0.2914, 0.6988], ["Ga", 0.2347, 0.2286, 0.7456], ["O", 0.4006, 0.0127, 0.3446], ["Ga", 0.4734, 0.1764, 0.6759], ["Ta", 0.7177, 0.3742, 0.1923], ["Ga", 0.182, 0.3344, 0.5097], ["Ga", 0.9194, 0.9111, 0.1455], ["Ga", 0.1887, 0.4611, 0.9062], ["O", 0.9939, 0.0699, 0.6203], ["O", 0.1222, 0.064, 0.4032], ["Ga", 0.1534, 0.9728, 0.7845], ["O", 0.2781, 0.2304, 0.4363], ["O", 0.0472, 0.3478, 0.431], ["O", 0.4844, 0.0866, 0.8084], ["O", 0.4352, 0.8127, 0.2104], ["O", 0.1089, 0.1255, 0.8197], ["O", 0.3013, 0.3597, 0.13], ["O", 0.2078, 0.5724, 0.7903], ["Ga", 0.7615, 0.1048, 0.2818], ["O", 0.1156, 0.302, 0.6592], ["O", 0.1684, 0.6108, 0.221], ["O", 0.022, 0.5876, 0.4061], ["O", 0.2421, 0.9248, 0.5066], ["Ta", 0.8914, 0.3394, 0.417], ["Ta", 0.6946, 0.8119, 0.6827], ["Ta", 0.7897, 0.8465, 0.4053], ["O", 0.6644, 0.2884, 0.8484], ["O", 0.2169, 0.3069, 0.8924], ["O", 0.2443, 0.0989, 0.6365], ["O", 0.6278, 0.8303, 0.3617], ["O", 0.451, 0.2699, 0.9877], ["O", 0.6933, 0.1018, 0.9613], ["Ta", 0.0595, 0.7088, 0.3037], ["O", 0.4963, 0.9398, 0.9805], ["Ga", 0.916, 0.6202, 0.5269], ["O", 0.5616, 0.3851, 0.1544], ["O", 0.6326, 0.1794, 0.6263], ["O", 0.5275, 0.8556, 0.6724], ["O", 0.4333, 0.7412, 0.867], ["O", 0.8922, 0.3967, 0.237], ["Ta", 0.0596, 0.955, 0.5277], ["Ga", 0.2458, 0.7774, 0.4598], ["O", 0.4583, 0.0755, 0.5513], ["Ta", 0.4276, 0.4352, 0.0722], ["Ga", 0.7998, 0.2291, 0.9361], ["Ga", 0.0814, 0.0868, 0.0057], ["O", 0.302, 0.9285, 0.8032], ["O", 0.6312, 0.0666, 0.3682], ["O", 0.8685, 0.2391, 0.7833], ["Ga", 0.591, 0.525, 0.7546], ["Ta", 0.3082, 0.7046, 0.1872], ["O", 0.3445, 0.5026, 0.9412], ["Ta", 0.4565, 0.8973, 0.8256], ["O", 0.7117, 0.9312, 0.5534], ["O", 0.8161, 0.9557, 0.2651], ["O", 0.9581, 0.2022, 0.0028], ["Ta", 0.5246, 0.9251, 0.2774], ["Ga", 0.1082, 0.796, 0.9982], ["O", 0.2763, 0.459, 0.5147], ["O", 0.833, 0.6113, 0.913], ["Ga", 0.7364, 0.2792, 0.6938], ["O", 0.841, 0.2793, 0.5591], ["O", 0.2644, 0.6935, 0.6057], ["O", 0.0202, 0.0314, 0.1582], ["Ga", 0.6697, 0.4622, 0.4937], ["Ga", 0.3576, 0.6174, 0.8259], ["Ta", 0.6961, 0.6115, 0.001], ["Ga", 0.2942, 0.2377, 0.0196], ["Ga", 0.6195, 0.0576, 0.5261], ["Ga", 0.5596, 0.1811, 0.9086], ["O", 0.411, 0.5741, 0.1568], ["O", 0.7926, 0.7301, 0.5325], ["O", 0.7055, 0.3643, 0.3642], ["O", 0.0655, 0.4523, 0.0132], ["Ga", 0.9142, 0.7022, 0.8094], ["O", 0.8145, 0.3614, 0.0341], ["O", 0.0773, 0.2575, 0.1907], ["Ta", 0.3802, 0.5709, 0.5325], ["O", 0.2296, 0.1058, 0.0472], ["O", 0.0596, 0.722, 0.8672], ["O", 0.7215, 0.5433, 0.1446], ["O", 0.6547, 0.7608, 0.0286], ["Ga", 0.042, 0.1287, 0.2821], ["O", 0.2533, 0.7486, 0.0438], ["O", 0.7302, 0.2137, 0.1748], ["O", 0.4436, 0.5589, 0.6972], ["O", 0.0183, 0.783, 0.1386], ["Ta", 0.9802, 0.3421, 0.096], ["O", 0.5824, 0.5233, 0.9214], ["O", 0.9859, 0.6333, 0.6707], ["Ta", 0.6678, 0.9338, 0.993], ["O", 0.3559, 0.6719, 0.4005], ["O", 0.2082, 0.8036, 0.2914], ["O", 0.8414, 0.8242, 0.7493], ["O", 0.0851, 0.9404, 0.9378], ["O", 0.6149, 0.982, 0.1546], ["O", 0.529, 0.5264, 0.4754]]}, "run_times": ["r²SCAN and HSE06 on the channel's crystal in our DFT code (8 atoms): 26 s on 16 vCPUs (Intel Xeon).", "melt, quench and vibrations of the glass with PET-MAD, 6 runs (110 atoms): 1,133 to 1,298 s each on 4 vCPUs (Intel Xeon).", "r²SCAN relaxation of the glass in our DFT code, 6 runs (110 atoms): 248 to 396 s each on 16 vCPUs (AMD EPYC, Intel Xeon).", "levels of the glass in our DFT code, once with HSE06 and twice with dielectric-dependent PBE0, 6 runs (110 atoms): 344 to 570 s each on 16 vCPUs (AMD EPYC).", "melt and quench of the insulator on the channel with PET-MAD, 10 runs (220 atoms): 1,293 to 3,387 s each on 16 vCPUs (AMD EPYC).", "r²SCAN relaxation of the stack in our DFT code, 10 runs (220 atoms): 102 to 489 s each on 16 vCPUs (AMD EPYC, Intel Xeon)."]}